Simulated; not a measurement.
{"formula": "Ag2HgSiSeS3", "space_group": "Cm", "property": "spin–orbit splittings at the band edges", "method": {"name": "r²SCAN with spin–orbit coupling", "program": "dft", "known_error": "In our tests on 11 semiconductors with no atom heavier than tellurium, r²SCAN's split-off energies were typically 5% under the measured ones (in Carrier and Wei, arXiv:cond-mat/0403409), while its gaps are usually too narrow, and its spin splittings have had only one test against measurement (Sakano et al., arXiv:1205.3005)."}, "notes": ["The bands, and so the gap, were made self-consistent with spin–orbit coupling, with no atom moved.", "Coordinates of k are in the reciprocal axes of the conventional cell.", "The remaining notes are on the crystal's structure and ground state.", "r²SCAN puts Cu's and Ag's filled d levels too high, so such a compound's gap is typically 0.6 to 1.1 eV too narrow, and can close."], "caution": "Some of these results are doubtful; see the notes after them.", "structure": {"cell": {"a": 8.042, "b": 7.892, "c": 7.047, "beta": 124.17}, "sites": [["Ag", "4b", 0, 0.224, 0], ["Hg", "2a", 0.4661, 0, 0.4937], ["Si", "2a", 0.9671, 0, 0.4787], ["Se", "2a", 0.3108, 0, 0.7363], ["S", "2a", 0.8576, 0, 0.6928], ["S", "4b", 0.3717, 0.2834, 0.2589]], "relaxed_in": "r²SCAN", "starting_structure": "a calculated one from the Open Quantum Materials Database"}, "values": {"r²SCAN_gap_without_the_coupling_eV": 0.69, "r²SCAN_gap_with_the_coupling_eV": 0.67, "valence_top_at": "near k = (0.91, 0, −0.25)", "conduction_bottom_at": "near k = (0.01, 0, 0)", "valence_spin_splitting_meV": 25, "conduction_spin_splitting_meV": 2, "conduction_spin_splitting_coefficient_α_eV_Å": 0.19}, "ground_state": {"method": "r²SCAN", "program": "dft", "energy_above_hull_meV_per_atom": 29, "magnetic_order": "none"}, "notes_on_the_results": {"notes": ["r²SCAN's gap with the coupling, 0.67 eV, is well under HSE06's with spin–orbit coupling, 1.33, which can make the spin splittings many times too large.", "Without the coupling, neither edge is a threefold level that lies clear of the other bands, so no split-off energy is given.", "Spins at the valence edge: the band's two branches lie 25 meV apart, with their spins along [0 1 0]. The edge is a valley away from the k-points at which time reversal makes them meet, so it has no Rashba coefficient. Of such points the band comes nearest to the edge at the zone-boundary point k = (1, 0, −0.5), 29 meV lower, near which its branches part by 2αk, with α of 0.15 eV Å roughly across [1 0 2] and next to nothing along it.", "Spins at the conduction edge: the band's two branches lie 1.5 meV apart. The edge lies 0.004 Å⁻¹ from Γ, where time reversal makes them meet, and under 1 meV lower than the band there. Near Γ they part by 2αk, with a linear coefficient α of 0.19 eV Å along [3 0 1], 0.14 along [0 1 0], and next to nothing at right angles to both. The spins circle round the point at right angles to k, in Rashba's pattern. Their component along any one axis makes up at most 67% of their squared length, with each direction of k weighted by its splitting squared."]}, "run_times": {"this_property": ["r²SCAN+SOC single point with band energies (8 atoms, 75 k-points, with a search for the band edges): 2.1 min on 16 vCPUs (AMD EPYC)."]}}